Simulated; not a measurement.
{"material": "amorphous SiO₂/largely crystalline HfO₂ with an oxide layer of 50% Bi and 50% Ge", "family": "dipole layers between amorphous silica and largely crystalline hafnia", "design": {"dopant": "Ge", "codopant": "Bi", "share": 50}, "added_cations_1e14_per_cm2": {"Bi": 3.63, "Ge": 3.63}, "method": "Learned potentials made this structure. NEP89 quenched the two films, and PET-MAD relaxed them, and then, with every mass set to 25 u, melted the middle of the stack at 5000 K, held it at 3200 K for 4.5 ps, cooled it to 1400 K in 9 ps and then to 100 K, and relaxed it. r²SCAN at 500 eV (PAW, Γ point, dipole correction) then relaxed it for up to 12 steps, towards 0.12 eV/Å. Atoms tagged 0 stayed where the potentials put them, and those tagged 2 moved as one body. The undoped stacks' and crystalline oxides' values were calculated beforehand in the DFT code, with the same PAW files. A threshold shift is the vacuum step of a blank, which is the same stack with a layer of HfO₂, less this stack's.", "check_against_measurements": "This method missed its check: for six elements, differences between mean shifts were 0.32 V off, where 0.25 was allowed and predicting no change gives 0.44. That supports a large change's direction, and not its size. The other quantities are unchecked. No measured shift was compared for Bi. No measured shift was compared for Ge.", "limits": "There is no silicon channel, gate metal or fixed charge, and the layer was put at the interface by hand. The potentials have no explicit long-range electrostatics. PET-MAD's energies favour large dipoles more than r²SCAN's do, so it probably exaggerates differences between layers. The slab's free faces can set its gap. The melt's height is fixed by an assumed volume for each oxide, which the added thickness mostly repeats.", "note": "This is one small glass. Its step scatters from glass to glass by 0.6 to 1.2 V, depending on the layer, so only the mean of many is a prediction. A state's shares are as the DFT code divides it among the atoms, and another division would give other shares.", "zero_of_the_shifts": "The blank only adds HfO₂ to HfO₂, which should shift nothing, yet its vacuum step lies 0.26 ± 0.05 V from that of the stack with no layer, for an unknown cause. So the zero of these shifts is unsure by about that much, and those from the blank were mostly more negative than the measured ones.", "threshold_shift_of_all_cells_V": {"mean": -0.493, "standard_error": 0.067, "cells": 128, "mean_from_the_stack_with_no_layer": -0.228}, "r2SCAN": {"vacuum_step_hafnia_less_silica_eV": -1.655, "slab_gap_eV": 4.023, "highest_filled_state_shares": {"Si": 0.0, "O": 0.95, "Hf": 0.03, "Ge": 0.01, "Bi": 0.01}, "lowest_empty_state_shares": {"Si": 0.01, "O": 0.45, "Hf": 0.11, "Ge": 0.04, "Bi": 0.4}, "threshold_shift_V": -0.128, "largest_force_left_eV_per_angstrom": 0.11, "dopants": {"Bi": {"effective_coordination_number": 3.64, "oxygen_bond_angstrom": 2.18, "share_of_its_oxygens_on_Si": 0.31, "share_of_its_oxygens_on_Hf": 0.62}, "Ge": {"effective_coordination_number": 4.17, "oxygen_bond_angstrom": 1.782, "share_of_its_oxygens_on_Si": 0.2, "share_of_its_oxygens_on_Hf": 0.6}}, "Si_O_Si_bridges": 43, "oxygens_on_one_Si": 10, "O_O_bonds": 0}, "structure_from_the_learned_potentials": {"cell_angstrom": [10.5, 10.5, 30.0], "elements": "Si Si Si O O Si O Si O O O O O Si O Si O Si O O O Si O O Si O O O O O Si Si Si O Si Si O Si O O O O Si O Si O O O O O Si Si O O O Si Si O O O Si O O Si O O O O O O O O O O Hf O Hf Hf Hf O O Hf O O O O O O Hf Hf O Hf Hf O O Hf Hf O O Hf Hf Hf O O O Hf O Hf O Hf Hf O O O O O Hf O O Hf O O O O O O O O O O Hf O O O O O Hf O O Hf O O O Hf O O O O Ge O O Ge O O O O O Bi Bi Ge Bi O O O Ge Bi", "tags": "0111111110000101010111011111001000110011111001111100000000010000100101112111222211211221122121221212212121112212111211221111212112112221212222211111111111111111111111", "positions_angstrom": [[6.223, 4.49, 6.814], [6.123, 4.36, 9.902], [8.408, 2.818, 10.916], [3.484, 3.39, 13.065], [9.949, 0.305, 13.714], [1.559, 5.539, 11.027], [1.021, 4.964, 9.598], [10.067, 9.409, 12.902], [0.888, 4.709, 12.253], [4.187, 0.811, 6.164], [7.568, 8.087, 6.265], [6.368, 3.982, 8.342], [7.666, 4.291, 6.066], [4.578, 8.674, 12.56], [9.73, 7.758, 7.746], [3.157, 0.388, 11.674], [4.166, 2.169, 8.358], [9.026, 0.351, 15.09], [9.373, 4.705, 8.001], [9.499, 1.627, 16.006], [1.957, 1.362, 12.049], [2.152, 8.595, 14.255], [4.89, 8.663, 6.619], [8.641, 8.664, 13.018], [7.304, 8.654, 12.142], [5.525, 5.848, 9.913], [7.038, 9.981, 11.184], [8.268, 2.485, 12.484], [3.679, 10.112, 8.457], [10.27, 10.38, 7.474], [7.432, 0.069, 9.682], [9.988, 9.17, 8.488], [6.169, 7.696, 7.074], [6.127, 0.39, 8.639], [5.974, 7.347, 10.165], [4.212, 4.482, 12.11], [9.416, 6.224, 5.717], [9.2, 7.764, 6.212], [9.869, 3.185, 10.348], [3.166, 5.385, 11.261], [6.565, 5.806, 15.853], [7.29, 7.399, 11.122], [1.204, 8.723, 10.665], [8.571, 9.499, 9.165], [10.389, 3.931, 9.013], [6.068, 8.538, 13.198], [7.955, 1.558, 9.986], [7.559, 4.157, 10.579], [1.249, 7.147, 10.998], [7.481, 0.613, 14.742], [9.216, 4.729, 6.37], [3.746, 9.859, 6.837], [6.428, 7.874, 8.698], [5.076, 3.48, 6.209], [2.205, 9.547, 6.296], [0.645, 10.102, 6.141], [0.906, 2.618, 6.471], [0.977, 9.071, 9.108], [0.717, 1.18, 5.669], [5.109, 3.651, 10.993], [3.995, 2.358, 6.738], [5.842, 6.102, 6.776], [2.51, 2.918, 6.345], [4.596, 0.791, 9.12], [4.236, 1.013, 10.642], [0.59, 2.769, 8.091], [10.373, 3.712, 5.794], [3.399, 7.946, 13.426], [10.183, 8.895, 5.446], [5.143, 5.34, 13.17], [4.234, 10.27, 12.743], [4.793, 8.129, 11.009], [9.816, 4.651, 22.732], [10.097, 8.504, 18.747], [1.156, 4.877, 18.958], [8.27, 7.307, 17.122], [1.067, 0.516, 23.025], [6.316, 8.424, 24.122], [2.812, 3.178, 24.124], [6.316, 9.898, 22.733], [0.928, 3.292, 20.41], [9.841, 2.075, 20.485], [6.315, 1.926, 22.54], [9.298, 9.453, 15.857], [1.078, 8.473, 20.764], [4.564, 1.881, 24.497], [1.066, 1.886, 24.497], [1.02, 0.739, 20.934], [6.311, 2.079, 20.348], [9.816, 3.18, 24.125], [2.817, 9.901, 22.739], [9.745, 7.224, 20.442], [6.313, 3.176, 24.124], [10.497, 3.58, 17.741], [1.066, 7.134, 24.498], [9.819, 8.428, 24.126], [4.472, 10.015, 19.022], [2.816, 1.928, 22.539], [9.713, 5.64, 19.189], [4.565, 0.514, 23.024], [4.563, 5.762, 23.018], [10.252, 7.962, 16.851], [6.319, 7.174, 22.535], [4.623, 5.996, 20.87], [8.062, 1.881, 24.496], [1.164, 9.874, 19.312], [2.891, 3.592, 18.888], [2.786, 2.181, 20.432], [8.067, 7.131, 24.491], [1.065, 5.767, 23.022], [6.379, 7.355, 20.4], [1.062, 4.328, 24.551], [6.263, 6.049, 18.681], [1.114, 9.713, 17.171], [6.073, 3.413, 18.756], [4.564, 4.322, 24.546], [3.059, 6.613, 16.755], [8.074, 8.543, 20.382], [9.822, 1.93, 22.541], [2.816, 8.426, 24.124], [3.81, 5.087, 15.764], [4.551, 0.775, 20.82], [1.223, 5.98, 20.741], [8.1, 0.83, 20.83], [8.064, 4.324, 24.547], [7.98, 6.122, 20.969], [9.818, 9.901, 22.738], [10.284, 1.038, 18.688], [0.99, 6.304, 17.379], [6.315, 4.648, 22.732], [2.876, 7.401, 20.438], [8.27, 3.214, 19.96], [4.567, 7.129, 24.491], [2.814, 7.178, 22.538], [9.826, 7.18, 22.538], [10.425, 9.502, 11.338], [8.064, 5.763, 23.02], [0.738, 8.472, 13.488], [2.812, 4.65, 22.736], [8.065, 0.512, 23.024], [4.568, 9.571, 24.549], [8.064, 9.573, 24.55], [1.068, 9.576, 24.554], [4.603, 4.61, 19.337], [3.112, 6.059, 18.764], [4.064, 10.333, 17.014], [4.772, 7.541, 16.703], [1.805, 1.738, 16.448], [2.483, 0.083, 16.42], [4.572, 3.267, 20.807], [6.19, 0.682, 18.906], [6.453, 7.119, 17.134], [2.393, 10.131, 14.712], [4.667, 8.53, 20.53], [2.525, 9.489, 11.142], [1.84, 7.709, 15.568], [2.789, 8.679, 18.867], [6.438, 1.844, 13.428], [7.949, 9.928, 18.73], [5.377, 4.899, 14.906], [8.107, 4.478, 18.236], [6.116, 3.316, 14.902], [6.256, 8.583, 18.465], [2.732, 0.735, 19.048], [0.232, 1.95, 17.194], [1.468, 2.971, 13.304]]}, "structure_after_r2SCAN": {"cell_angstrom": [10.5, 10.5, 30.0], "elements": "Si Si Si O O Si O Si O O O O O Si O Si O Si O O O Si O O Si O O O O O Si Si Si O Si Si O Si O O O O Si O Si O O O O O Si Si O O O Si Si O O O Si O O Si O O O O O O O O O O Hf O Hf Hf Hf O O Hf O O O O O O Hf Hf O Hf Hf O O Hf Hf O O Hf Hf Hf O O O Hf O Hf O Hf Hf O O O O O Hf O O Hf O O O O O O O O O O Hf O O O O O Hf O O Hf O O O Hf O O O O Ge O O Ge O O O O O Bi Bi Ge Bi O O O Ge Bi", "tags": "0111111110000101010111011111001000110011111001111100000000010000100101112111222211211221122121221212212121112212111211221111212112112221212222211111111111111111111111", "positions_angstrom": [[6.223, 4.49, 6.814], [6.139, 4.326, 9.909], [8.424, 2.786, 10.916], [3.488, 3.33, 13.045], [10.097, 0.162, 13.801], [1.589, 5.505, 11.014], [1.042, 4.944, 9.581], [10.167, 9.299, 12.932], [0.902, 4.678, 12.234], [4.187, 0.811, 6.164], [7.568, 8.087, 6.265], [6.368, 3.982, 8.342], [7.666, 4.291, 6.066], [4.647, 8.61, 12.53], [9.73, 7.758, 7.746], [3.199, 0.32, 11.674], [4.166, 2.169, 8.358], [9.164, 0.149, 15.164], [9.373, 4.705, 8.001], [9.631, 1.417, 16.094], [1.993, 1.268, 12.087], [2.251, 8.355, 14.218], [4.89, 8.663, 6.619], [8.708, 8.616, 13.005], [7.376, 8.626, 12.123], [5.572, 5.821, 9.953], [7.097, 9.979, 11.199], [8.326, 2.386, 12.47], [3.679, 10.112, 8.457], [10.27, 10.38, 7.474], [7.436, 0.07, 9.678], [9.988, 9.17, 8.488], [6.169, 7.696, 7.074], [6.127, 0.39, 8.639], [6.035, 7.317, 10.157], [4.237, 4.406, 12.093], [9.416, 6.224, 5.717], [9.2, 7.764, 6.212], [9.877, 3.18, 10.348], [3.192, 5.338, 11.267], [6.752, 5.583, 15.757], [7.37, 7.39, 11.082], [1.252, 8.688, 10.644], [8.571, 9.499, 9.165], [10.389, 3.931, 9.013], [6.138, 8.489, 13.171], [7.956, 1.562, 9.954], [7.564, 4.126, 10.614], [1.286, 7.112, 10.972], [7.628, 0.428, 14.793], [9.216, 4.729, 6.37], [3.746, 9.859, 6.837], [6.428, 7.874, 8.698], [5.076, 3.48, 6.209], [2.205, 9.547, 6.296], [0.645, 10.102, 6.141], [0.906, 2.618, 6.471], [0.977, 9.071, 9.108], [0.717, 1.18, 5.669], [5.107, 3.589, 10.95], [3.995, 2.358, 6.738], [5.842, 6.102, 6.776], [2.51, 2.918, 6.345], [4.596, 0.791, 9.12], [4.264, 0.984, 10.652], [0.59, 2.769, 8.091], [10.373, 3.712, 5.794], [3.486, 7.789, 13.325], [10.183, 8.895, 5.446], [5.218, 5.212, 13.153], [4.279, 10.195, 12.737], [4.866, 8.115, 10.976], [10.086, 4.291, 22.705], [10.33, 8.201, 18.736], [1.421, 4.56, 18.935], [8.515, 6.996, 17.068], [1.337, 0.156, 22.998], [6.586, 8.065, 24.095], [3.082, 2.818, 24.097], [6.586, 9.539, 22.706], [1.181, 2.951, 20.386], [10.109, 1.734, 20.471], [6.585, 1.566, 22.512], [9.471, 9.254, 15.931], [1.35, 8.12, 20.736], [4.834, 1.522, 24.47], [1.336, 1.527, 24.47], [1.275, 0.386, 20.91], [6.574, 1.734, 20.313], [10.086, 2.82, 24.097], [3.087, 9.541, 22.711], [10.0, 6.889, 20.415], [6.583, 2.817, 24.097], [10.761, 3.288, 17.737], [1.336, 6.775, 24.471], [10.089, 8.069, 24.099], [4.743, 9.674, 18.981], [3.086, 1.569, 22.512], [9.966, 5.309, 19.178], [4.836, 0.155, 22.997], [4.833, 5.403, 22.99], [10.466, 7.679, 16.824], [6.589, 6.815, 22.508], [4.894, 5.632, 20.835], [8.332, 1.522, 24.468], [1.432, 9.524, 19.29], [3.136, 3.248, 18.868], [3.037, 1.839, 20.405], [8.337, 6.772, 24.464], [1.335, 5.408, 22.994], [6.641, 7.003, 20.37], [1.332, 3.969, 24.524], [6.521, 5.719, 18.621], [1.379, 9.387, 17.166], [6.352, 3.086, 18.743], [4.834, 3.963, 24.518], [3.264, 6.418, 16.761], [8.331, 8.197, 20.373], [10.092, 1.571, 22.514], [3.086, 8.067, 24.097], [3.982, 4.886, 15.781], [4.819, 0.412, 20.794], [1.493, 5.627, 20.724], [8.362, 0.48, 20.805], [8.334, 3.964, 24.52], [8.234, 5.763, 20.933], [10.088, 9.541, 22.71], [10.555, 0.711, 18.676], [1.216, 6.061, 17.409], [6.585, 4.288, 22.705], [3.149, 7.051, 20.411], [8.546, 2.862, 19.908], [4.837, 6.77, 24.464], [3.084, 6.818, 22.51], [10.096, 6.821, 22.511], [10.512, 9.465, 11.378], [8.334, 5.403, 22.993], [0.803, 8.305, 13.506], [3.083, 4.291, 22.708], [8.336, 0.153, 22.997], [4.838, 9.212, 24.522], [8.334, 9.213, 24.523], [1.338, 9.217, 24.527], [4.85, 4.255, 19.292], [3.363, 5.722, 18.731], [4.301, 10.062, 16.986], [5.002, 7.292, 16.723], [2.006, 1.445, 16.432], [2.712, -0.193, 16.407], [4.83, 2.914, 20.763], [6.445, 0.359, 18.864], [6.689, 6.823, 17.095], [2.557, 9.86, 14.718], [4.929, 8.175, 20.504], [2.592, 9.428, 11.103], [1.997, 7.392, 15.49], [3.06, 8.331, 18.831], [6.564, 1.608, 13.441], [8.225, 9.605, 18.724], [5.507, 4.71, 14.855], [8.37, 4.158, 18.205], [6.168, 3.101, 14.848], [6.531, 8.26, 18.455], [2.995, 0.392, 19.036], [0.451, 1.653, 17.197], [1.476, 2.924, 13.27]]}, "run_times": ["melt and quench of 2 cells with the learned potential PET-MAD, 64 runs (166 atoms): 2,166 to 7,622 s each on 4 vCPUs (AMD EPYC, Intel Xeon).", "r²SCAN relaxation, 128 runs (166 atoms): 136 to 1,329 s each on 16 vCPUs (AMD EPYC, Intel Xeon).", "HSE06 single point, 4 runs (166 atoms): 404 to 640 s each on 16 vCPUs (AMD EPYC, Intel Xeon)."]}